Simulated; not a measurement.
{"formula": "Pd2Cu3", "space_group": "P4/mmm", "property": "plasma frequency and Fermi velocity", "method": {"name": "r²SCAN", "program": "The DFT code and BoltzTraP2 26.3.1", "known_error": "In our tests on 28 metals, its plasma frequencies missed the measured ones by 13% in the median and were mostly too high, most of all in the magnets Fe and FeSn, at 1.7 and 2.6 times the measured."}, "notes": ["BoltzTraP2 interpolated the bands from 1020 irreducible k-points. The sums over the Fermi surface are at 300 K, without spin–orbit coupling. The plasma frequency is Drude's, unscreened. All electrons are taken to have one mean free path λ, which isn't calculated. Correlations that make electrons heavier are left out."], "values": {"plasma_frequency_eV": 5.83, "rms_fermi_velocity_1e5_m_per_s": 8.05, "resistivity_times_mean_free_path_1e-16_ohm_m2": 12.2, "lowest_plasma_frequency_eV": 5.79, "highest_plasma_frequency_eV": 5.91, "resistivity_times_mean_free_path_along_best_axis_1e-16_ohm_m2": 12.0, "resistivity_times_mean_free_path_along_worst_axis_1e-16_ohm_m2": 12.6}, "structure": {"cell": {"a": 2.973, "c": 14.56}, "sites": [["Pd", "2g", 0, 0, 0.1912], ["Pd", "2g", 0, 0, 0.3971], ["Cu", "1a", 0, 0, 0], ["Cu", "1d", 0.5, 0.5, 0.5], ["Cu", "2h", 0.5, 0.5, 0.0891], ["Cu", "2h", 0.5, 0.5, 0.2949]], "relaxed_in": "r²SCAN", "starting_structure": "a calculated one from the Materials Project"}, "ground_state": {"method": "r²SCAN", "program": "dft", "energy_above_hull_meV_per_atom": 8, "magnetic_order": "none"}, "notes_on_the_results": {"notes": ["The plasma frequency is 5.79 eV in the ab plane and 5.91 along c, with a root mean square of 5.83. On their own k-mesh, these sums have 0.26 states per eV and atom at the Fermi level.", "The resistivity times λ is 12.0 × 10⁻¹⁶ Ω m² in the ab plane and 12.6 along c, with a harmonic mean of 12.2."]}, "run_times": {"this_property": ["r²SCAN single point with band energies (10 atoms, 507 k-points, bands at 77 k-points): 38 s on 4 vCPUs (Intel Xeon).", "r²SCAN single point with band energies, 7 runs (10 atoms, 507 k-points): from 20 s (bands at 510 k-points) to 33 s (bands at 320 k-points) on 16 vCPUs (Intel Xeon), summing to 3.2 min.", "BoltzTraP2, band interpolation and Boltzmann transport, 4 runs (10 atoms): from 12 s (12 bands, 429 irreducible k-points) to 21 s (13 bands, 1,020 irreducible k-points) on 4 vCPUs (AMD EPYC), summing to 60 s.", "Together these used 57 vCPU-minutes."]}}